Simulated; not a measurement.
{"formula": "Mg2FeO2(BO3)", "space_group": "Pbam", "property": "refractive index and optical absorption", "method": {"name": "r²SCAN+U by independent particles, moved to HSE06's gap, without excitons, local fields, phonons or spin–orbit coupling", "program": "dft", "known_error": "We have no test on magnets, and in our tests on 54 other crystals with direct gaps over 1.2 eV, it missed the refractive index measured below the gap by 3% on average."}, "notes": ["In a magnet one shift for all transitions is crude, and those within an ion's own shell, which colour many such crystals, are missing.", "The onsets share the error of HSE06's gap. In our tests on 44 magnetic insulators of 3d metals, HSE06 missed the measured gap, mostly an edge of absorption, by 0.7 eV on average, and was usually too wide.", "The remaining notes are on the crystal's structure and ground state.", "In our tests on oxides, the gap in r²SCAN with a U missed measured ones by 0.5 eV on average, and was about as often too wide as too narrow.", "r²SCAN+U can choose the wrong magnetic order, or give one to a crystal that really has none."], "structure": {"cell": {"a": 9.265, "b": 12.317, "c": 3.007}, "sites": [["Mg", "2a", 0, 0, 0], ["Mg", "2d", 0, 0.5, 0.5], ["Mg", "4g", 0.0019, 0.282, 0], ["Fe", "4h", 0.239, 0.1161, 0.5], ["B", "4h", 0.2261, 0.8601, 0.5], ["O", "4g", 0.107, 0.1432, 0], ["O", "4g", 0.1169, 0.5766, 0], ["O", "4h", 0.1257, 0.3576, 0.5], ["O", "4h", 0.1491, 0.7632, 0.5], ["O", "4h", 0.1491, 0.9566, 0.5]], "relaxed_in": "r²SCAN+U (U = 2.5 eV on Fe)", "starting_structure": "a calculated one from the Materials Project"}, "values": {"refractive_index_at_long_wavelengths": 1.84, "electronic_permittivity": 3.37, "refractive_index_at_589_nm": 1.88, "refractive_index_at_589_nm_by_polarisation": {"along a": 1.87, "along b": 1.85, "along c": 1.92}, "birefringence_at_long_wavelengths": 0.059, "birefringence_at_589_nm": 0.071, "abbe_number": 26, "onset_of_direct_absorption_at_1_per_μm_eV": 3.87, "onset_above_band_gap_eV": 0.85, "onset_of_direct_absorption_at_10_per_μm_eV": 4.38, "direct_absorption_at_589_nm_per_μm": 0, "efficiency_of_an_ideal_solar_cell_0.5_μm_thick_by_direct_absorption_percent": 0.4}, "measured": ["Measured: refractive index 1.865 (ludwigite, at 589 nm, middle principal value).", "Measured: refractive index 1.85 (ludwigite, at 589 nm, least principal value).", "Measured: refractive index 1.985 (ludwigite, at 589 nm, greatest principal value)."], "ground_state": {"method": "r²SCAN+U", "program": "dft", "energy_above_hull_meV_per_atom": 0, "magnetic_order": "antiferromagnetic"}, "notes_on_the_results": {"notes": ["Every transition is moved up by 1.00 eV, which makes the least direct gap 3.02 eV, as in HSE06. That is also its band gap.", "The transition across r²SCAN+U's least direct gap, at Γ, is forbidden or nearly so: its Kane energy 2|p|²/m is under 0.01 eV. No transition at that point up to 3.0 eV higher has a mean Kane energy of 1 eV.", "Direct absorption that is under 1 per μm, but can still matter in a thick piece, begins at the least direct gap of 3.02 eV.", "Some polarisation reaches 1 per μm at 3.76 eV, and at 4.17 eV all of them do, a spread of 0.42 eV. By axis, it is first reached at 3.86 eV along a, 3.76 eV along b and 4.17 eV along c.", "Up to 10 eV, the mean ε₂, smoothed by 0.1 eV, has peaks of 3.2 at 5.2 eV and 2.6 at 6.1 eV.", "Sunlight (AM1.5G) offers 1.8 mA/cm² above the band gap of 3.02 eV, of which a film 500 nm thick on a mirror, with no reflection at its front, absorbs 0.2. With only the radiative loss of a perfect absorber with that gap, a film's efficiency would be 0.4%."]}, "run_times": {"this_property": ["HSE06 single point with band energies (36 atoms, 24 k-points, bands at 4 k-points, spin-polarised): 70 s on 16 vCPUs (AMD EPYC 9R45).", "r²SCAN+U single point with independent-particle optics (36 atoms, 120 k-points, 243 bands, k·p interpolation between the k-points, spin-polarised): 2.6 min on 16 vCPUs (AMD EPYC).", "r²SCAN+U single point with independent-particle optics (36 atoms, 120 k-points, 1 k-point for the optics, 67 empty bands, spin-polarised): 96 s on 16 vCPUs (AMD EPYC).", "Together these used 87 vCPU-minutes."]}}